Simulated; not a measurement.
{"formula": "WS2", "space_group": "P6_3/mmc", "property": "point defect", "of": {"defect": "S on W's site"}, "method": {"name": "DD-RSH-CAM supercell at one k-point, with the atoms held where r²SCAN+rVV10 left them after a search in PBEsol, and corrected for its size", "program": "VASP 6.6.1, with our DFT code for the band gap and the permittivities, and pydefect 0.10.1 for the correction", "known_error": "This sort of defect wasn't checked systematically, but donors' levels deeper than 0.1 eV were 0.4 eV from measured ones on average, and anion vacancies' 0.2 eV."}, "notes": ["Charges from +2 to −2 were calculated, in a supercell of 54 atoms whose images lie 9.5 Å apart. There, at one mean-value k-point, away from Γ, VASP relaxed 15 defect structures with PBEsol, and then, with r²SCAN+rVV10, the best at each charge that the defect held. A relaxation stops, often at its first step in the second functional, once it is predicted to gain under 4 meV more in the first or 8 meV in the second, and that gain is counted. One that runs out of steps may have up to 50 meV left. The size correction (after Kumagai and Oba) uses a static permittivity of 5.2 to 13.2 by axis.", "Only the nearest neighbours are listed, so longer bonds may be left out.", "The remaining notes are on the crystal's structure and ground state.", "A crystal with this formula and space group has been made, but this one began from another, predicted structure, and needn't have the same arrangement of atoms.", "The gap in r²SCAN+rVV10 is typically 20 to 30% too narrow, by our tests."], "structure": {"cell": {"a": 3.173, "c": 12.623}, "sites": [["W", "2b", 0, 0, 0.25], ["S", "4f", "1/3", "2/3", 0.1263]], "relaxed_in": "r²SCAN+rVV10", "starting_structure": "a calculated one from the Open Quantum Materials Database"}, "values": {"host_band_gap_eV": 1.7, "stable_charges": [0, -1], "transition_levels": [{"charges": "0/-1", "above_valence_band_eV": 0.99, "below_conduction_band_eV": 0.72}]}, "ground_state": {"method": "r²SCAN+rVV10", "program": "our DFT code", "energy_above_hull_meV_per_atom": 6, "magnetic_order": "none"}, "notes_on_the_results": {"notes": ["VASP then ran DD-RSH-CAM on four of the defect's structures and on the perfect cell, with the atoms held. Those are the states that were stable in r²SCAN or might become so, and the hybrid hasn't tested any other charge. The valence-band top is the perfect cell's highest level, moved by r²SCAN's step from its k-point to the true top, and the gap of 1.7 eV is DD-RSH-CAM's by our DFT code. These values leave out spin–orbit coupling, which narrows the ground state's gap by 0.06 eV. DD-RSH-CAM's share of exact exchange falls from 100% at short range to 10% at long range, which is the inverse of the crystal's electronic permittivity, and is half way between at 0.3 Å. Where a band edge is made of d levels whose shell isn't full, DD-RSH-CAM's gap can be far too wide: by 1 to 3 eV in the monoxides from MnO to NiO (Liu et al., 2020, J. Phys.: Condens. Matter 32, 015502). In our tests it is 0.7 eV too wide in TiO₂, whose shell is empty, and in LiCoO₂, whose cobalt has no moment, it is 6.5 eV where HSE06 gives 4.2.", "As the Fermi level rises through the gap, the defect's charge goes from 0 to −1. (0/−1) lies 0.99 eV above the valence-band top and 0.72 eV below the conduction-band bottom. No positive state was found to be stable in the gap (though the crossing (+1/0) lies only 0.14 eV inside the valence band).", "Counting from the valence-band top, the study from r²SCAN+rVV10's energies, in HSE06's gap of 1.7 eV, has (0/−1) at 0.86 eV; (−1/−2) at 1.56 eV. That puts (0/−1) 0.80 eV and (−1/−2) 0.10 eV below HSE06's conduction-band bottom.", "At a charge of 0, it has 4 S at 2.29 Å and 2 W at 2.60 Å, where W had 6 S at 2.41 Å (of which 2 S are now 3.00 to 3.06 Å away), and lies 0.8 Å off the site. At a charge of −1, with one unpaired electron and 74% of the atoms' spin on two W, it has 4 S at 2.29 Å and 2 W at 2.61 Å, where W had 6 S at 2.41 Å (of which 2 S are now 3.03 Å away), and lies 0.8 Å off the site.", "The remaining notes are on the crystal's structure and ground state.", "The crystal lies 6 meV per atom above another structure of this formula, a measured one (COD 9012191) in space group P6_3/mmc too but with its atoms arranged differently."]}, "run_times": {"this_property": ["Our DFT code, r²SCAN DFPT permittivity and Born charges with their ground state (6 atoms, 243 k-points, further k-points of its own for the field's response): 26 s on 4 vCPUs (AMD EPYC).", "Our DFT code, RPA@r²SCAN dielectric matrix at one q-point with its ground state (6 atoms, 9 k-points, 988 empty bands, 150 eV screening cutoff): 8 s on 16 vCPUs (AMD EPYC).", "Our DFT code, DD-RSH-CAM single point (6 atoms, 243 k-points): 24 s on 16 vCPUs (AMD EPYC).", "Our DFT code, DD-RSH-CAM's screened stand-in single point with band energies (6 atoms, 243 k-points, bands at 4 k-points): 42 s on 16 vCPUs (AMD EPYC).", "Our DFT code, r²SCAN single point, 2 runs (6 atoms): 3 s (98 k-points) and 4 s (432 k-points) on 4 vCPUs (AMD EPYC).", "Our DFT code, r²SCAN single point with band energies, 4 runs (6 atoms): from 3 s (98 k-points, bands at 14 k-points) to 6 s (243 k-points, bands at 4 k-points) on 4 vCPUs (AMD EPYC), summing to 19 s.", "Our DFT code, HSE06 single point with band energies (6 atoms, 243 k-points, bands at 4 k-points): 52 s on 16 vCPUs (AMD EPYC).", "Our DFT code, r²SCAN DFPT Γ-point phonons, permittivity and Born charges with their ground state (6 atoms, 243 k-points, further k-points of its own for the field's response): 17 s on 16 vCPUs (AMD EPYC).", "pydefect, finite-size charge corrections, 17 runs: 2 to 3 s each on 4 vCPUs (AMD EPYC), summing to 39 s.", "Its runs, timed or not, include those on the perfect crystal, and the semilocal search for the defect's structures."]}}